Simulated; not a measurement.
{"formula": "Sr3Pd3Al8", "space_group": "Immm", "property": "electric field gradients and quadrupole couplings", "method": {"name": "r²SCAN", "program": "our DFT code", "known_error": "In our tests on 74 crystals, 83 quadrupole couplings of various elements lay typically 10% from the measured ones, and within 25% four times in five, though small ones can be far off."}, "notes": ["The gradients are for atoms at rest. Vzz is the tensor's principal value of largest size. A coupling is the size of eQVzz/h, for the isotope's tabulated quadrupole moment Q (Stone, IAEA, INDC(NDS)-0833, 2021). A site's number counts its element's sites in the structure's order."], "caution": "Some of these results are doubtful; see the notes after them.", "values": {"sites": {"Sr1": {"Vzz_1e21_V_per_m2": -6.64, "asymmetry": 0.01, "isotope": "87Sr", "quadrupole_coupling_size_MHz": 49.0, "highest_NQR_line_MHz": 8.16}, "Sr2": {"Vzz_1e21_V_per_m2": -3.23, "asymmetry": 0.59, "isotope": "87Sr", "quadrupole_coupling_size_MHz": 23.8, "highest_NQR_line_MHz": 3.85}, "Pd1": {"Vzz_1e21_V_per_m2": 6.25, "asymmetry": 0.96, "isotope": "105Pd", "quadrupole_coupling_size_MHz": 99.7, "highest_NQR_line_MHz": 26.6}, "Pd2": {"Vzz_1e21_V_per_m2": 6.5, "asymmetry": 0.16, "isotope": "105Pd", "quadrupole_coupling_size_MHz": 104, "highest_NQR_line_MHz": 31.0}, "Al1": {"Vzz_1e21_V_per_m2": -0.91, "asymmetry": 0.61, "Vzz_axis": "along a", "isotope": "27Al", "quadrupole_coupling_size_MHz": 3.22, "highest_NQR_line_MHz": 0.907}, "Al2": {"Vzz_1e21_V_per_m2": -3.24, "asymmetry": 0.58, "Vzz_axis": "towards a neighbouring Pd", "isotope": "27Al", "quadrupole_coupling_size_MHz": 11.5, "highest_NQR_line_MHz": 3.26}}}, "structure": {"cell": {"a": 4.395, "b": 10.729, "c": 12.726}, "sites": [["Sr", "2a", 0, 0, 0], ["Sr", "4i", 0, 0, 0.3228], ["Pd", "2d", 0.5, 0, 0.5], ["Pd", "4h", 0, 0.2436, 0.5], ["Al", "8l", 0, 0.2895, 0.1068], ["Al", "8l", 0, 0.3333, 0.3159]], "relaxed_in": "r²SCAN", "starting_structure": "a calculated one from the Alexandria database"}, "ground_state": {"method": "r²SCAN", "program": "our DFT code", "energy_above_hull_meV_per_atom": 77, "magnetic_order": "none"}, "notes_on_the_results": {"notes": ["By Löwdin's projections, Al1's p orbital along the axis of Vzz holds 0.80 electrons, and the two across it 0.77 each on average; Al2's p orbital along the axis of Vzz holds 0.81 electrons, and the two across it 0.66 each on average. These counts move charge from anions to cations, so they compare only between sites with like neighbours, and to about 0.03 electron. In our tests an imbalance of under 0.2 electron followed the gradient poorly.", "The gradient at Pd1 and Pd2 is what is left of large parts that cancel. In our repeats of gradients over 0.3 × 10²¹ V/m² that passed our other checks, our DFT code's and VASP's sizes differed by over a quarter at 3 of 36 sites of Pd and 12 of 55 of Pt.", "At Sr1, Sr2, Pd1 and Pd2, a coarser mesh of k-points may change the gradient by up to a quarter, or by 0.04 × 10²¹ V/m² where it is small.", "Where the asymmetry is near 1, Vzz's sign and axis say little."]}, "run_times": {"this_property": ["Our DFT code, r²SCAN single point with electric field gradients, 2 runs (14 atoms): 8 s (288 k-points) and 12 s (648 k-points) on 16 vCPUs (AMD EPYC).", "Our DFT code, r²SCAN single point (14 atoms, 288 k-points): 9 s on 16 vCPUs (AMD EPYC).", "Together these used 7.7 vCPU-minutes."]}}